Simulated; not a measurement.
{"formula": "CH3Cl3Te", "space_group": "P2_1/c", "property": "infrared spectrum", "method": {"name": "r²SCAN+rVV10, from the harmonic vibrations at Γ and the Born charges, with the response to a field in r²SCAN", "program": "dft", "known_error": "In our tests of r²SCAN on 200 measured infrared and Raman lines of 41 crystals, half of the frequencies were within 1.6% and nine in ten within 7%, soft ones worst, but no intensity was compared with a measurement."}, "notes": ["By symmetry, the optical modes are 24Ag + 24Bg, seen in Raman spectra alone; and 23Au + 22Bu, seen in infrared spectra alone.", "Only a few kinds of bond are examined in naming a mode's motion, so it may also stretch others.", "The lines are at their harmonic, transverse frequencies. Stability away from Γ wasn't calculated. Intensities are areas, averaged over directions and for a mole of the formula as it's written. A relative one has the largest as 100, and is null where symmetry forbids the line. Brackets give the direction of the field that is absorbed. Only the main shares of the kinetic energy are given.", "Harmonic stretches of bonds to H lie several per cent above the real ones.", "The values leave out spin–orbit coupling.", "The remaining notes are on the crystal's structure and ground state.", "The gap in r²SCAN+rVV10 is typically 20 to 30% too narrow, by our tests."], "values": {"infrared_active_lines": 45, "strongest_line_cm-1": 186, "its_intensity_km_per_mol": 209, "total_intensity_km_per_mol": 1148, "highest_polar_longitudinal_frequency_cm-1": 3182, "lines": [{"frequency_cm-1": 28, "symmetry": "Ag", "relative_intensity": null, "raman_active": true, "kinetic_energy": "Cl 52%, Te 38%"}, {"frequency_cm-1": 36, "symmetry": "Bg", "relative_intensity": null, "raman_active": true, "kinetic_energy": "Te 50%, Cl 49%"}, {"frequency_cm-1": 39, "symmetry": "Bg", "relative_intensity": null, "raman_active": true, "kinetic_energy": "Cl 53%, Te 37%"}, {"frequency_cm-1": 40, "symmetry": "Au (∥ b)", "relative_intensity": 0, "raman_active": false, "kinetic_energy": "Cl 60%, Te 31%"}, {"frequency_cm-1": 41, "symmetry": "Bu (⊥ b)", "relative_intensity": 0, "raman_active": false, "kinetic_energy": "Cl 55%, Te 30%"}, {"frequency_cm-1": 42, "symmetry": "Ag", "relative_intensity": null, "raman_active": true, "kinetic_energy": "Te 51%, Cl 44%", "motion": "shifts CH₃Te groups"}, {"frequency_cm-1": 61, "symmetry": "Ag", "relative_intensity": null, "raman_active": true, "kinetic_energy": "Cl 65%, Te 32%"}, {"frequency_cm-1": 61, "symmetry": "Au (∥ b)", "relative_intensity": 0, "raman_active": false, "kinetic_energy": "Cl 74%, Te 19%"}, {"frequency_cm-1": 61, "symmetry": "Bg", "relative_intensity": null, "raman_active": true, "kinetic_energy": "Te 46%, Cl 45%"}, {"frequency_cm-1": 68, "symmetry": "Bg", "relative_intensity": null, "raman_active": true, "kinetic_energy": "Cl 80%"}, {"frequency_cm-1": 69, "symmetry": "Au (∥ b)", "relative_intensity": 0, "raman_active": false, "kinetic_energy": "Cl 86%"}, {"frequency_cm-1": 71, "symmetry": "Bu (⊥ b)", "relative_intensity": 1, "raman_active": false, "kinetic_energy": "Cl 89%"}, {"frequency_cm-1": 76, "symmetry": "Bu (⊥ b)", "relative_intensity": 0, "raman_active": false, "kinetic_energy": "Cl 93%"}, {"frequency_cm-1": 76, "symmetry": "Bg", "relative_intensity": null, "raman_active": true, "kinetic_energy": "Cl 86%"}, {"frequency_cm-1": 79, "symmetry": "Ag", "relative_intensity": null, "raman_active": true, "kinetic_energy": "Cl 85%"}, {"frequency_cm-1": 81, "symmetry": "Au (∥ b)", "relative_intensity": 0, "raman_active": false, "kinetic_energy": "Cl 44%, Te 37%"}, {"frequency_cm-1": 90, "symmetry": "Au (∥ b)", "relative_intensity": 33, "raman_active": false, "kinetic_energy": "Cl 47%, Te 33%"}, {"frequency_cm-1": 91, "symmetry": "Ag", "relative_intensity": null, "raman_active": true, "kinetic_energy": "Cl 73%, Te 21%"}, {"frequency_cm-1": 94, "symmetry": "Ag", "relative_intensity": null, "raman_active": true, "kinetic_energy": "Cl 88%"}, {"frequency_cm-1": 96, "symmetry": "Bu (⊥ b)", "relative_intensity": 0, "raman_active": false, "kinetic_energy": "Cl 89%"}, {"frequency_cm-1": 96, "symmetry": "Bg", "relative_intensity": null, "raman_active": true, "kinetic_energy": "Cl 86%"}, {"frequency_cm-1": 100, "symmetry": "Ag", "relative_intensity": null, "raman_active": true, "kinetic_energy": "Te 39%, Cl 35%, C 16%"}, {"frequency_cm-1": 105, "symmetry": "Au (∥ b)", "relative_intensity": 4, "raman_active": false, "kinetic_energy": "Cl 82%"}, {"frequency_cm-1": 114, "symmetry": "Bg", "relative_intensity": null, "raman_active": true, "kinetic_energy": "Cl 46%, Te 38%"}, {"frequency_cm-1": 118, "symmetry": "Bu (⊥ b)", "relative_intensity": 0, "raman_active": false, "kinetic_energy": "Te 47%, Cl 29%"}, {"frequency_cm-1": 124, "symmetry": "Ag", "relative_intensity": null, "raman_active": true, "kinetic_energy": "Cl 77%"}, {"frequency_cm-1": 132, "symmetry": "Au (∥ b)", "relative_intensity": 16, "raman_active": false, "kinetic_energy": "Cl 64%, Te 18%, H 16%"}, {"frequency_cm-1": 136, "symmetry": "Bu (⊥ b)", "relative_intensity": 2, "raman_active": false, "kinetic_energy": "H 51%, Cl 39%"}, {"frequency_cm-1": 136, "symmetry": "Bg", "relative_intensity": null, "raman_active": true, "kinetic_energy": "H 53%, Cl 40%", "motion": "turns CH₃Te groups"}, {"frequency_cm-1": 139, "symmetry": "Au (∥ b)", "relative_intensity": 9, "raman_active": false, "kinetic_energy": "Cl 56%, H 37%"}, {"frequency_cm-1": 141, "symmetry": "Ag", "relative_intensity": null, "raman_active": true, "kinetic_energy": "H 64%, Cl 26%", "motion": "turns CH₃Te groups"}, {"frequency_cm-1": 153, "symmetry": "Bu (⊥ b)", "relative_intensity": 21, "raman_active": false, "kinetic_energy": "Cl 67%, H 16%"}, {"frequency_cm-1": 154, "symmetry": "Au (∥ b)", "relative_intensity": 61, "raman_active": false, "kinetic_energy": "Cl 74%, Te 18%", "motion": "stretches Te–Cl"}, {"frequency_cm-1": 156, "symmetry": "Ag", "relative_intensity": null, "raman_active": true, "kinetic_energy": "Cl 73%, Te 17%", "motion": "stretches Te–Cl"}, {"frequency_cm-1": 160, "symmetry": "Bg", "relative_intensity": null, "raman_active": true, "kinetic_energy": "Cl 64%, H 24%"}, {"frequency_cm-1": 169, "symmetry": "Bu (⊥ b)", "relative_intensity": 26, "raman_active": false, "kinetic_energy": "Cl 65%, Te 25%"}, {"frequency_cm-1": 170, "symmetry": "Bg", "relative_intensity": null, "raman_active": true, "kinetic_energy": "Cl 63%, Te 22%", "motion": "stretches Te–Cl"}, {"frequency_cm-1": 170, "symmetry": "Ag", "relative_intensity": null, "raman_active": true, "kinetic_energy": "Cl 65%, Te 19%"}, {"frequency_cm-1": 176, "symmetry": "Au (∥ b)", "relative_intensity": 2, "raman_active": false, "kinetic_energy": "Cl 60%, Te 20%, H 17%"}, {"frequency_cm-1": 186, "symmetry": "Bu (⊥ b)", "relative_intensity": 100, "raman_active": false, "kinetic_energy": "Cl 75%, Te 16%", "motion": "stretches Te–Cl"}, {"frequency_cm-1": 188, "symmetry": "Bg", "relative_intensity": null, "raman_active": true, "kinetic_energy": "Cl 74%, Te 21%", "motion": "stretches Te–Cl"}, {"frequency_cm-1": 210, "symmetry": "Bg", "relative_intensity": null, "raman_active": true, "kinetic_energy": "C 48%, H 32%", "motion": "turns CH₃Te groups"}, {"frequency_cm-1": 210, "symmetry": "Au (∥ b)", "relative_intensity": 0, "raman_active": false, "kinetic_energy": "C 46%, H 32%, Cl 17%", "motion": "turns CH₃Te groups"}, {"frequency_cm-1": 212, "symmetry": "Bu (⊥ b)", "relative_intensity": 1, "raman_active": false, "kinetic_energy": "C 46%, H 34%", "motion": "turns CH₃Te groups"}, {"frequency_cm-1": 214, "symmetry": "Ag", "relative_intensity": null, "raman_active": true, "kinetic_energy": "C 43%, H 31%, Cl 20%", "motion": "turns CH₃Te groups"}, {"frequency_cm-1": 233, "symmetry": "Au (∥ b)", "relative_intensity": 8, "raman_active": false, "kinetic_energy": "C 48%, Cl 26%, H 23%", "motion": "turns CH₃Te groups"}, {"frequency_cm-1": 233, "symmetry": "Bu (⊥ b)", "relative_intensity": 12, "raman_active": false, "kinetic_energy": "C 46%, Cl 29%, H 21%", "motion": "turns CH₃Te groups"}, {"frequency_cm-1": 235, "symmetry": "Ag", "relative_intensity": null, "raman_active": true, "kinetic_energy": "C 48%, Cl 27%, H 22%", "motion": "turns CH₃Te groups"}, {"frequency_cm-1": 238, "symmetry": "Bg", "relative_intensity": null, "raman_active": true, "kinetic_energy": "C 45%, Cl 33%, H 20%", "motion": "turns CH₃Te groups"}, {"frequency_cm-1": 306, "symmetry": "Ag", "relative_intensity": null, "raman_active": true, "kinetic_energy": "Cl 87%", "motion": "stretches Te–Cl"}, {"frequency_cm-1": 306, "symmetry": "Au (∥ b)", "relative_intensity": 75, "raman_active": false, "kinetic_energy": "Cl 86%", "motion": "stretches Te–Cl"}, {"frequency_cm-1": 309, "symmetry": "Bu (⊥ b)", "relative_intensity": 26, "raman_active": false, "kinetic_energy": "Cl 81%, Te 18%", "motion": "stretches Te–Cl"}, {"frequency_cm-1": 324, "symmetry": "Bg", "relative_intensity": null, "raman_active": true, "kinetic_energy": "Cl 82%, Te 18%", "motion": "stretches Te–Cl"}, {"frequency_cm-1": 327, "symmetry": "Bu (⊥ b)", "relative_intensity": 64, "raman_active": false, "kinetic_energy": "Cl 87%", "motion": "stretches Te–Cl"}, {"frequency_cm-1": 329, "symmetry": "Bg", "relative_intensity": null, "raman_active": true, "kinetic_energy": "Cl 87%", "motion": "stretches Te–Cl"}, {"frequency_cm-1": 340, "symmetry": "Au (∥ b)", "relative_intensity": 0, "raman_active": false, "kinetic_energy": "Cl 82%, Te 18%", "motion": "stretches Te–Cl"}, {"frequency_cm-1": 346, "symmetry": "Ag", "relative_intensity": null, "raman_active": true, "kinetic_energy": "Cl 82%, Te 18%", "motion": "stretches Te–Cl"}, {"frequency_cm-1": 540, "symmetry": "Ag", "relative_intensity": null, "raman_active": true, "kinetic_energy": "C 76%", "motion": "stretches C–Te"}, {"frequency_cm-1": 540, "symmetry": "Bu (⊥ b)", "relative_intensity": 0, "raman_active": false, "kinetic_energy": "C 76%", "motion": "stretches C–Te"}, {"frequency_cm-1": 540, "symmetry": "Au (∥ b)", "relative_intensity": 0, "raman_active": false, "kinetic_energy": "C 76%", "motion": "stretches C–Te"}, {"frequency_cm-1": 540, "symmetry": "Bg", "relative_intensity": null, "raman_active": true, "kinetic_energy": "C 76%", "motion": "stretches C–Te"}, {"frequency_cm-1": 855, "symmetry": "Bu (⊥ b)", "relative_intensity": 6, "raman_active": false, "kinetic_energy": "H 84%, C 15%", "motion": "bends CH₃Te groups"}, {"frequency_cm-1": 856, "symmetry": "Au (∥ b)", "relative_intensity": 11, "raman_active": false, "kinetic_energy": "H 84%, C 15%", "motion": "bends CH₃Te groups"}, {"frequency_cm-1": 856, "symmetry": "Ag", "relative_intensity": null, "raman_active": true, "kinetic_energy": "H 84%, C 15%", "motion": "bends CH₃Te groups"}, {"frequency_cm-1": 859, "symmetry": "Bg", "relative_intensity": null, "raman_active": true, "kinetic_energy": "H 85%", "motion": "bends CH₃Te groups"}, {"frequency_cm-1": 863, "symmetry": "Au (∥ b)", "relative_intensity": 4, "raman_active": false, "kinetic_energy": "H 85%", "motion": "bends CH₃Te groups"}, {"frequency_cm-1": 864, "symmetry": "Bg", "relative_intensity": null, "raman_active": true, "kinetic_energy": "H 85%", "motion": "bends CH₃Te groups"}, {"frequency_cm-1": 864, "symmetry": "Ag", "relative_intensity": null, "raman_active": true, "kinetic_energy": "H 85%", "motion": "bends CH₃Te groups"}, {"frequency_cm-1": 865, "symmetry": "Bu (⊥ b)", "relative_intensity": 10, "raman_active": false, "kinetic_energy": "H 85%", "motion": "bends CH₃Te groups"}, {"frequency_cm-1": 1241, "symmetry": "Au (∥ b)", "relative_intensity": 0, "raman_active": false, "kinetic_energy": "H 85%", "motion": "bends CH₃Te groups"}, {"frequency_cm-1": 1241, "symmetry": "Ag", "relative_intensity": null, "raman_active": true, "kinetic_energy": "H 85%", "motion": "bends CH₃Te groups"}, {"frequency_cm-1": 1242, "symmetry": "Bu (⊥ b)", "relative_intensity": 2, "raman_active": false, "kinetic_energy": "H 85%", "motion": "bends CH₃Te groups"}, {"frequency_cm-1": 1244, "symmetry": "Bg", "relative_intensity": null, "raman_active": true, "kinetic_energy": "H 86%", "motion": "bends CH₃Te groups"}, {"frequency_cm-1": 1413, "symmetry": "Ag", "relative_intensity": null, "raman_active": true, "kinetic_energy": "H 95%", "motion": "bends CH₃Te groups"}, {"frequency_cm-1": 1415, "symmetry": "Bu (⊥ b)", "relative_intensity": 2, "raman_active": false, "kinetic_energy": "H 95%", "motion": "bends CH₃Te groups"}, {"frequency_cm-1": 1417, "symmetry": "Bg", "relative_intensity": null, "raman_active": true, "kinetic_energy": "H 95%", "motion": "bends CH₃Te groups"}, {"frequency_cm-1": 1417, "symmetry": "Au (∥ b)", "relative_intensity": 17, "raman_active": false, "kinetic_energy": "H 95%", "motion": "bends CH₃Te groups"}, {"frequency_cm-1": 1419, "symmetry": "Au (∥ b)", "relative_intensity": 1, "raman_active": false, "kinetic_energy": "H 95%", "motion": "bends CH₃Te groups"}, {"frequency_cm-1": 1422, "symmetry": "Bu (⊥ b)", "relative_intensity": 21, "raman_active": false, "kinetic_energy": "H 95%", "motion": "bends CH₃Te groups"}, {"frequency_cm-1": 1426, "symmetry": "Ag", "relative_intensity": null, "raman_active": true, "kinetic_energy": "H 95%", "motion": "bends CH₃Te groups"}, {"frequency_cm-1": 1427, "symmetry": "Bg", "relative_intensity": null, "raman_active": true, "kinetic_energy": "H 95%", "motion": "bends CH₃Te groups"}, {"frequency_cm-1": 3052, "symmetry": "Ag", "relative_intensity": null, "raman_active": true, "kinetic_energy": "H 98%", "motion": "stretches C–H symmetrically"}, {"frequency_cm-1": 3052, "symmetry": "Bg", "relative_intensity": null, "raman_active": true, "kinetic_energy": "H 98%", "motion": "stretches C–H symmetrically"}, {"frequency_cm-1": 3052, "symmetry": "Bu (⊥ b)", "relative_intensity": 7, "raman_active": false, "kinetic_energy": "H 98%", "motion": "stretches C–H symmetrically"}, {"frequency_cm-1": 3053, "symmetry": "Au (∥ b)", "relative_intensity": 1, "raman_active": false, "kinetic_energy": "H 98%", "motion": "stretches C–H symmetrically"}, {"frequency_cm-1": 3175, "symmetry": "Au (∥ b)", "relative_intensity": 1, "raman_active": false, "kinetic_energy": "H 90%", "motion": "stretches C–H antisymmetrically"}, {"frequency_cm-1": 3175, "symmetry": "Bu (⊥ b)", "relative_intensity": 2, "raman_active": false, "kinetic_energy": "H 90%", "motion": "stretches C–H antisymmetrically"}, {"frequency_cm-1": 3176, "symmetry": "Bg", "relative_intensity": null, "raman_active": true, "kinetic_energy": "H 90%", "motion": "stretches C–H antisymmetrically"}, {"frequency_cm-1": 3176, "symmetry": "Ag", "relative_intensity": null, "raman_active": true, "kinetic_energy": "H 90%", "motion": "stretches C–H antisymmetrically"}, {"frequency_cm-1": 3181, "symmetry": "Bu (⊥ b)", "relative_intensity": 0, "raman_active": false, "kinetic_energy": "H 90%", "motion": "stretches C–H antisymmetrically"}, {"frequency_cm-1": 3182, "symmetry": "Bg", "relative_intensity": null, "raman_active": true, "kinetic_energy": "H 90%", "motion": "stretches C–H antisymmetrically"}, {"frequency_cm-1": 3182, "symmetry": "Ag", "relative_intensity": null, "raman_active": true, "kinetic_energy": "H 90%", "motion": "stretches C–H antisymmetrically"}, {"frequency_cm-1": 3182, "symmetry": "Au (∥ b)", "relative_intensity": 0, "raman_active": false, "kinetic_energy": "H 90%", "motion": "stretches C–H antisymmetrically"}]}, "structure": {"cell": {"a": 10.332, "b": 6.287, "c": 10.613, "beta": 121.32}, "sites": [["C", "4e", 0.2196, 0.0409, 0.0411], ["H", "4e", 0.1731, 0.582, 0.4567], ["H", "4e", 0.132, 0.1426, 0.0363], ["H", "4e", 0.3061, 0.1335, 0.037], ["Te", "4e", 0.3254, 0.6186, 0.7473], ["Cl", "4e", 0.1569, 0.0359, 0.3119], ["Cl", "4e", 0.1596, 0.5835, 0.1445], ["Cl", "4e", 0.4964, 0.2467, 0.3648]], "relaxed_in": "r²SCAN+rVV10", "starting_structure": "a measured one from the Crystallography Open Database"}, "ground_state": {"method": "r²SCAN+rVV10", "program": "dft", "energy_above_hull_meV_per_atom": 8, "magnetic_order": "none"}, "notes_on_the_results": {"notes": ["The Born charges, as means over directions and each element's atoms, are −0.28 for C, 0.09 for H, 3.58 for Te and −1.19 for Cl. A line's dipole needn't follow from the mean Born charges, since their principal values run from 1.20 to 5.00 for Te and from −3.14 to −0.30 for Cl."]}, "run_times": {"this_property": ["r²SCAN+rVV10 finite-difference Γ-point phonons with their ground state (32 atoms, 24 k-points): 4.0 min on 16 vCPUs (AMD EPYC).", "r²SCAN DFPT permittivity and Born charges with their ground state (32 atoms, 24 k-points, further k-points of its own for the field's response): 21 s on 16 vCPUs (AMD EPYC).", "Together these used 69 vCPU-minutes."]}}